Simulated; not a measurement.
{"compound": "Al(C7H18N2)H3", "formula": "C7H21AlN2", "g_per_mol": 160.2, "ligands_with_charges_guessed_from_their_bond_lengths": {"C7H18N2": "CN(C)CCCN(C)C", "H": "[H-]"}, "crystal": "The start is a measured structure (at 173 K, Humphries et al., 2013, doi:10.1039/c3dt00046j; COD 7022534). As it's used here, it's in Pbca and is made of endless chains, with 8 C7H21AlN2 in a primitive cell.", "method": "Plane-wave PAW DFT in VASP 6.6.1, at 520 eV, without spin–orbit coupling. rev-vdW-DF2 relaxed the crystal, with its cell and in its starting symmetry unless a mode at Γ proved clearly unstable, and the free molecule. r²SCAN-D4, r²SCAN+rVV10 and, in all but the dearest crystals, PBE0-D4 are single points on those structures. The compound is taken to stay this crystal and to evaporate whole: melting, other crystal forms, the loss of a ligand and decomposition weren't calculated, so a value doesn't show that it can be sublimed. Each molecule is in a cube that keeps it over 9 Å from its images, with a dipole correction. The crystal's k-mesh is 2×2×2 for its energies, in a primitive cell of 12.1×12.3×14.2 Å, and repeats over at least 10.5 Å for its relaxation. PBE0's exact exchange is cut off at 7 Å in both phases. No other size of molecule was tried in the vapour. Its vibrations weren't calculated, so it has no vapour pressure, and the crystal's stability is untested.", "known_errors": ["In a check against measurements, rev-vdW-DF2 met our marks for enthalpies and temperatures, but missed our mark for changes between like compounds. They're mostly halides, carbonyls, cyclopentadienyls and β-diketonates, with no amide or alkoxide. Some vibrations, single points and gases' shapes were redone after its first scores.", "On 69 measured crystals the enthalpy's mean error was 13% in rev-vdW-DF2, 13% in r²SCAN-D4, 19% in r²SCAN+rVV10 and 11% in PBE0-D4, with biases of +8%, +3%, +17% and +3%. Part of that is the measurements', as two of one compound differ by 13% on average, in the 39 that have several. In rev-vdW-DF2 the change between 92 like pairs was off by 14 kJ/mol (81% of its mean size), with the right sign in 40 of the 53 changes of 10 kJ/mol or more.", "On 29, the kelvins at which a measured pressure is reached were off by 8%, 12%, 8% and 12%, in that order of methods, and the pressures by a mean 1.0, 1.6, 1.0 and 1.7 powers of ten. For the 16 metal-organics, hypothetical packings included, log10 of the calculated pressure over the measured one averaged +1.2, +1.9, +0.1 and +2.4, and 9 M(acac)3's entropies of sublimation were 12 to 20% too high, which r²SCAN+rVV10's high enthalpies offset.", "Hypothetical packings were off by 24% in 25 enthalpies and 15% in 6 temperatures, in rev-vdW-DF2. The worst temperature, ZrBr4's, was off by -44%.", "A second DFT program, our DFT code, repeated 44 early crystals' static energies on the same structures. It differed by a mean 1.5% in r²SCAN+rVV10, but was always lower in rev-vdW-DF2: by 4 to 7% for compounds with carbon, and by up to 18% for halides.", "In small crystals, 680 eV (six tested) or finer grids (five) moved the static energies by 0.6% at most. Another 3 Å on the least vacuum and the mesh's least repeat (eleven) moved them by up to 0.3%, or 2% in SbI3. A larger cell for the vibrations moved six crystals' entropies by up to 1.6%, and their lowest optical modes by up to 7%, but in 39 whose first cell had forces of over 0.04 eV/Å it moved the entropy by up to 6%, and in 17 of those a low mode by 10 to 58%. ", "For a random 30 early molecules of over 35 atoms, a longer search of the gas's shapes, from another seed, gained at most 0.6 kJ/mol (0.3% of the static energy). "], "spin": {"net_unpaired_electrons": "0", "about": "No other spin of the crystal's own molecule was calculated."}, "sublimation": [{"change": "Al(C7H18N2)H3, crystal → Al(C7H18N2)H3, gas", "static_energy_kJ_per_mol": {"rev-vdW-DF2": 126.1, "r²SCAN-D4": 119.5, "r²SCAN+rVV10": 131.4, "PBE0-D4": 114.3, "range": "17.1 kJ/mol, 14% of their mean size"}, "enthalpy_at_298_K_kJ_per_mol_guessed_as_2RT_less": {"rev-vdW-DF2": 121.2, "r²SCAN-D4": 114.5, "r²SCAN+rVV10": 126.4, "PBE0-D4": 109.3, "range": "17.1 kJ/mol, 15% of their mean size"}}, {"change": "2 Al(C7H18N2)H3, crystal → Al2C14H42N4 (the dimer), gas", "static_energy_kJ_per_mol": {"rev-vdW-DF2": 175.0, "r²SCAN-D4": 157.5, "r²SCAN+rVV10": 176.5, "PBE0-D4": 148.4, "range": "28.1 kJ/mol, 17% of their mean size"}, "enthalpy_at_298_K_kJ_per_mol_guessed_as_2RT_less": {"rev-vdW-DF2": 170.0, "r²SCAN-D4": 152.6, "r²SCAN+rVV10": 171.6, "PBE0-D4": 143.4, "range": "28.2 kJ/mol, 18% of their mean size"}}], "parts_of_the_first_static_energy_kJ_per_mol": {"the_D4_term_of_r²SCAN-D4": 45.5, "the_D4_term_of_PBE0-D4": 74.5}, "in_rev-vdW-DF2": {"crystal": {"density_g_per_cm3": 1.013, "space_group": "Pbca", "hall_symbol": "-P 2ac 2ab", "cell_Å_and_degrees": [12.072, 12.283, 14.172, 90.0, 90.0, 90.0], "fractional_sites": "Al 0.1410 0.1350 0.6216; N 0.2232 0.4558 0.2370; N 0.0649 0.2300 0.5068; C 0.1631 0.5576 0.2576; C 0.3351 0.4835 0.2026; C 0.2363 0.3891 0.3238; C 0.1285 0.3501 0.3684; C 0.9989 0.1555 0.4478; C 0.9917 0.3127 0.5492; C 0.1580 0.2793 0.4536; H 0.1676 0.6112 0.1957; H 0.0759 0.5400 0.2734; H 0.2015 0.6005 0.3181; H 0.3270 0.5313 0.1376; H 0.3810 0.4080 0.1879; H 0.3813 0.5307 0.2563; H 0.2847 0.4366 0.3763; H 0.2867 0.3179 0.3035; H 0.0779 0.4202 0.3911; H 0.0799 0.3041 0.3159; H 0.0537 0.0950 0.4147; H 0.9528 0.2002 0.3926; H 0.9389 0.1120 0.4925; H 0.9326 0.2710 0.5960; H 0.9446 0.3587 0.4953; H 0.0415 0.3693 0.5917; H 0.2069 0.3274 0.5047; H 0.2111 0.2108 0.4309; H 0.0183 0.1101 0.6634; H 0.1943 0.0518 0.5437; H 0.2099 0.2430 0.6540"}, "gas": {"Al(C7H18N2)H3": {"search": "The learned potential OrbMol-v2 relaxed 96 shaken starts, with its groups turned and its ligands swung about the metal. DFT relaxed the shape that it has in the crystal's start, and the potential's lowest. The second ended lower, by 8.6 kJ/mol. The potential then pulled loose donor atoms onto the metal, and searched again if that helped. DFT relaxed the result, which gained under 0.3 kJ/mol, if anything.", "net_unpaired_electrons": 0, "ligand_atoms_at_bonding_distance": "Al has 3 H and 1 N", "dipole_D": 5.02, "structure_Å": "Al -2.417 0.858 -0.582; N 1.334 -1.143 1.832; N -0.698 0.420 -1.652; C 2.388 -1.880 2.513; C 0.212 -0.893 2.729; C 1.860 0.086 1.244; C 0.867 0.798 0.322; C -1.063 -0.625 -2.643; C -0.251 1.635 -2.374; C 0.391 -0.133 -0.786; H 1.989 -2.830 2.898; H 3.203 -2.106 1.809; H 2.820 -1.314 3.372; H 0.488 -0.214 3.570; H -0.130 -1.847 3.157; H -0.635 -0.451 2.187; H 2.762 -0.186 0.667; H 2.191 0.803 2.035; H 0.006 1.177 0.894; H 1.376 1.683 -0.094; H -1.860 -0.244 -3.294; H -1.430 -1.512 -2.110; H -0.182 -0.900 -3.249; H -0.037 2.437 -1.658; H -1.058 1.967 -3.040; H 0.652 1.417 -2.973; H 0.004 -1.059 -0.337; H 1.243 -0.410 -1.441; H -3.435 1.057 -1.815; H -2.549 -0.498 0.281; H -2.025 2.193 0.227"}, "Al2C14H42N4 (the dimer)": {"search": "The learned potential OrbMol-v2 relaxed 56 shaken starts, with its groups turned and its ligands swung about the metal. DFT relaxed the shape that it has in the crystal's start, and the potential's lowest. The second ended lower, by 28.5 kJ/mol.", "net_unpaired_electrons": 0, "ligand_atoms_at_bonding_distance": "Al has 3 H and 2 N (×2)", "dipole_D": 1.35, "structure_Å": "Al 2.016 0.188 1.761; Al -1.758 -0.134 -1.552; N 1.698 2.364 2.178; N 1.925 -1.892 1.070; N -2.242 1.971 -0.958; N -1.411 -2.328 -2.217; C 2.646 3.189 1.411; C 1.904 2.576 3.622; C 0.290 2.700 1.850; C -0.130 2.389 0.411; C 0.566 -3.117 -0.737; C 3.260 -2.296 0.602; C 1.466 -2.764 2.164; C 0.933 -1.809 -0.036; C -1.830 2.875 -2.047; C -3.711 2.021 -0.813; C -1.763 -2.319 -3.653; C -2.388 -3.153 -1.487; C -1.654 2.369 0.346; C -0.041 -2.906 -2.125; H 3.671 2.907 1.691; H 2.522 2.995 0.339; H 2.495 4.267 1.621; H 2.944 2.339 3.879; H 1.243 1.899 4.182; H 1.680 3.623 3.907; H 0.110 3.773 2.080; H -0.328 2.100 2.535; H 0.286 3.137 -0.283; H 0.266 1.409 0.104; H 1.476 -3.717 -0.912; H -0.093 -3.742 -0.111; H 3.968 -2.210 1.439; H 3.280 -3.337 0.228; H 3.578 -1.612 -0.197; H 0.473 -2.427 2.493; H 1.417 -3.824 1.854; H 2.164 -2.674 3.009; H 1.349 -1.100 -0.769; H 0.031 -1.336 0.385; H -0.749 2.792 -2.212; H -2.096 3.925 -1.816; H -2.341 2.568 -2.970; H -4.181 1.740 -1.763; H -4.041 3.035 -0.515; H -4.021 1.300 -0.042; H -1.072 -1.653 -4.190; H -2.782 -1.934 -3.776; H -1.690 -3.338 -4.080; H -3.392 -2.736 -1.650; H -2.181 -3.121 -0.411; H -2.370 -4.204 -1.841; H -2.057 3.368 0.626; H -2.026 1.639 1.084; H -0.059 -3.887 -2.647; H 0.617 -2.236 -2.705; H 3.229 -0.009 2.822; H 0.496 -0.014 2.313; H 2.441 0.590 0.244; H -3.032 -0.101 -2.553; H -0.301 0.265 -2.134; H -1.998 -0.609 -0.021"}}}, "run_times": ["rev-vdW-DF2 relaxation of a crystal and its cell in VASP (248 atoms): 614 s on 32 vCPUs (Intel Xeon).", "single points on a crystal, up to r²SCAN+rVV10, in VASP (248 atoms): 480 s on 32 vCPUs (AMD EPYC).", "single points on a crystal, up to PBE0, in VASP (248 atoms): 4,533 s on 32 vCPUs (AMD EPYC).", "a search of a molecule's shapes, with the learned potential OrbMol-v2, 6 runs (31 to 62 atoms): 18 to 603 s each on 8 vCPUs (AMD EPYC, Intel Xeon).", "rev-vdW-DF2 relaxation of a molecule in VASP, 5 runs (31 to 62 atoms): 335 to 1,082 s each on 16 vCPUs (AMD EPYC, Intel Xeon).", "single points on a molecule, up to r²SCAN+rVV10, in VASP, 2 runs (31 to 62 atoms): 260 to 552 s each on 16 vCPUs (AMD EPYC, Intel Xeon).", "single points on a molecule, up to PBE0, in VASP, 2 runs (31 to 62 atoms): 125 to 320 s each on 16 vCPUs (AMD EPYC, Intel Xeon)."]}